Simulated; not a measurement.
{"formula": "La6Ir2TeSe3", "space_group": "C2/m", "property": "orbital make-up of the electronic states", "method": {"name": "r²SCAN+rVV10, with Löwdin's projections of the states", "program": "our DFT code", "known_error": "In our tests on 61 crystals, our DFT code and VASP agreed within 0.05 eV on a centre and 1 point on a share nine times in ten, but another choice of orbitals often changes a share by 10 to 60% of itself, and typically moves a centre by 0.1 eV, or by 0.3 for an early metal's d and 0.7 for a metal's p."}, "notes": ["Our DFT code projects the states on free atoms' orbitals, made orthogonal by Löwdin's method, and our own script averages over energy, so counts and shares are approximate.", "A shell's centre is the mean energy of the middle 80% of its filled states, over all its element's atoms, and its marks are the means around their 10% and 90% points. Its count includes its share of the bonds, so a formally empty shell has one too.", "Energies are from the Fermi level, and states are counted down to −12 eV, or −17 for La 5d, Te 5s, Te 5p and Se 4p. A shell may have gaps between its marks, so its centre is a mean and needn't be a level. Weight in a distant band can pull a mark far out, and the centre too.", "Densities of states are of both spins, and are converged to about 5%, except beside narrow peaks and in dips. Those at the Fermi level are averaged over about 0.1 eV, so beside a steep edge they take in its tail.", "The rest of the states lies in shells that aren't named, such as most elements' outer s, or in no orbital, as between the atoms. Most metals' empty p shells aren't projected on, so their neighbours' counts and shares take in part of that weight.", "The d shell of La is wide enough to take in part of the neighbours' states, so its weight in the filled states and at the Fermi level can be too high.", "The f shell of La is empty in the free atom, so its count is mixed in from other states, and its weight in the filled states and at the Fermi level depends much on the projection.", "These states are calculated without spin–orbit coupling, which would split Ir 5d, Se 4p and Te 5p."], "structure": {"cell": {"a": 18.914, "b": 4.253, "c": 8.954, "beta": 104.97}, "sites": [["La", "4i", 0.1751, 0, 0.5732], ["La", "4i", 0.1755, 0, 0.1149], ["La", "4i", 0.485, 0, 0.7289], ["Ir", "4i", 0.3311, 0, 0.6643], ["Te", "2a", 0, 0, 0], ["Se", "2c", 0, 0, 0.5], ["Se", "4i", 0.3422, 0, 0.1606]], "relaxed_in": "r²SCAN+rVV10", "starting_structure": "a calculated one from the Alexandria database"}, "values": {"filled_shells": {"La 5d": {"electrons_per_atom": 2.0, "centre_eV": -2.96, "lower_mark_eV": null, "upper_mark_eV": -0.3}, "La 4f": {"electrons_per_atom": 0.2, "centre_eV": -2.47, "lower_mark_eV": -3.7, "upper_mark_eV": -0.5}, "Ir 5d": {"electrons_per_atom": 8.0, "centre_eV": -2.65, "lower_mark_eV": -3.4, "upper_mark_eV": -2.2}, "Te 5s": {"electrons_per_atom": 1.5, "centre_eV": -11.94, "lower_mark_eV": -12.0, "upper_mark_eV": -11.9}, "Te 5p": {"electrons_per_atom": 4.4, "centre_eV": -3.67, "lower_mark_eV": -4.7, "upper_mark_eV": -2.7}, "Se 4p": {"electrons_per_atom": 4.6, "centre_eV": -3.77, "lower_mark_eV": -4.6, "upper_mark_eV": -2.5}}, "states_at_the_fermi_level_per_eV_per_atom": 0.51, "mean_states_per_eV_per_atom_in_ranges_from_the_fermi_level": {"−1.5 to 0 eV": 0.22, "−0.3 to 0 eV": 0.47, "0 to 0.3 eV": 0.57, "0 to 1.5 eV": 0.77}, "shares_at_the_fermi_level_percent": {"La 5d": 69, "La 4f": 7, "Se 4p": 5, "Ir 5d": 3, "Te 5p": 1, "the rest": 15}, "states_at_the_fermi_level_per_eV_per_atom_of_its_element": {"La 5d": 0.69, "La 4f": 0.075, "Ir 5d": 0.097, "Te 5s": 0.002, "Te 5p": 0.047, "Se 4p": 0.11}}, "ground_state": {"method": "r²SCAN+rVV10", "program": "our DFT code", "energy_above_hull_meV_per_atom": 22, "magnetic_order": "none"}, "notes_on_the_results": {"notes": ["Part of La 5d lies far down, among the s bands, which pull its lower mark down to −6.5 eV, so that isn't given as a value.", "Within 1.5 eV of the Fermi level the density of states, per eV and atom and averaged over about 0.1 eV, is highest (1.07) at the upper end of that range. Unaveraged, it is under 0.002, as in a gap or a very light band, from about −1.92 to −0.87 eV."]}, "run_times": {"this_property": ["Our DFT code, r²SCAN+rVV10 single point with density of states (12 atoms, 324 k-points, 2,048-point k-mesh for the density of states): 2.2 min on 16 vCPUs (AMD EPYC)."]}}